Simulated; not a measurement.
{"formula": "Zn7In6", "space_group": "R-3m", "property": "relaxed structure and formation energy", "method": {"name": "r²SCAN", "program": "dft", "known_error": "On alloys and other crystals with few anions or none in our tests, it missed measured formation enthalpies by 0.05 eV per atom and volumes by 1.5% on average. Its competing phases and elements may have used any of our builds. Put on one zero, their energies agreed within 0.13 meV per atom in nine of ten, but about one magnetic run in fifty ended in another state."}, "notes": ["The hull is built from a list of measured and predicted phases of these elements, in the same method. Most of those were relaxed by a learned potential and then loosely by DFT, which in a few left the potential's cell as it was.", "The states at the Fermi level are averaged over about 0.1 eV.", "A label such as Zn1 counts that element's sites, in the structure's order.", "The formation energy is relative to hcp Zn and tetragonal In.", "Our list of phases has no other structure of this formula, so none was compared."], "caution": "Some of these results are doubtful; see the notes after them.", "values": {"formation_energy_eV_per_atom": 0.052, "energy_above_hull_meV_per_atom": 60, "cohesive_energy_eV_per_atom": 1.85, "band_gap_eV": 0.0, "states_at_fermi_level_per_eV_per_atom": 0.32, "unenhanced_sommerfeld_coefficient_mJ_per_K2_per_mol_of_atoms": 0.76, "density_g_per_cm3": 7.09, "volume_Å3_per_atom": 20.65, "magnetic_order": "none", "dimensions_of_bonding": 3, "is_polar": false, "nearest_neighbours_Å": {"Zn–Zn": 2.49, "Zn–In": 2.98, "In–In": 3.14}, "neighbours": {"Zn1": "6 Zn at 2.95 Å and 6 In at 2.98 Å [distorted icosahedron]", "Zn2": "5 Zn (4 at 2.49 and 1 at 2.95 Å) and 5 In (2 at 3.02, 2 at 3.06 and 1 at 3.31 Å)", "In1": "6 In (3 at 3.14 and 3 at 3.20 Å) and 3 Zn at 3.31 Å", "In2": "9 Zn (3 at 2.98 and 6 at 3.06 Å) and 4 In (3 at 3.28 and 1 at 3.48 Å)", "In3": "6 Zn at 3.02 Å and 4 In (3 at 3.14 and 1 at 3.48 Å)"}, "lowest_mixture_of_other_formulas": [{"formula": "ZnIn2", "space_group": "Fm-3m", "share_of_atoms": 0.692, "formation_energy_eV_per_atom": -0.011, "structure_is_from": "Alexandria"}, {"formula": "Zn", "share_of_atoms": 0.308}], "energy_above_that_mixture_meV_per_atom": 60}, "structure": {"cell": {"a": 4.981, "c": 37.494}, "sites": [["Zn", "3a", 0, 0, 0], ["Zn", "18h", 0.1669, 0.8331, 0.9314], ["In", "6c", 0, 0, 0.1479], ["In", "6c", 0, 0, 0.3544], ["In", "6c", 0, 0, 0.4474]], "relaxed_in": "r²SCAN", "before_relaxation": {"source": "a calculated one from the Alexandria database", "space_group": "R-3m", "cell": {"a": 5.514, "c": 30.517}, "sites": [["Zn", "3a", 0, 0, 0], ["Zn", "18h", 0.1663, 0.8337, 0.9247], ["In", "6c", 0, 0, 0.1669], ["In", "6c", 0, 0, 0.3436], ["In", "6c", 0, 0, 0.4495]]}}, "notes_on_the_results": {"notes": ["DFT reaches this structure both by itself and after a learned potential has taken the relaxation's first steps. No distortion of lower symmetry was looked for, except any that an order of spins or orbitals brings, so the crystal may be unstable against one.", "The crystal's relaxation moved far from the starting structure.", "No lower state came from starting with parallel spins."]}, "run_times": {"relaxation_and_ground_state": ["The learned potential PET-MAD, first guess at the structure, which DFT may not use (13 atoms): 13 s on 4 vCPUs (Intel Xeon).", "r²SCAN single point, 5 runs (13 atoms): from 8 s to 24 s (both of those: 121 k-points, spin-polarised, light settings) on 4 vCPUs (Intel Xeon), summing to 72 s.", "r²SCAN single point (13 atoms, 432 k-points): 3 s on 16 vCPUs (AMD EPYC).", "r²SCAN relaxation, 5 runs (13 atoms): from 8 s (200 k-points, 7 steps) to 25 s (196 k-points, 12 steps) on 16 vCPUs, summing to 76 s.", "r²SCAN relaxation (13 atoms, 64 k-points, 5 steps): 12 s on 4 vCPUs (Intel Xeon).", "r²SCAN single point with band energies (13 atoms, 200 k-points, bands at 88 k-points): 6 s on 16 vCPUs (AMD EPYC).", "Together these used 29 vCPU-minutes."]}}